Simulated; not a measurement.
{"formula": "YNi2B2", "space_group": "C2/c", "property": "plasma frequency and Fermi velocity", "method": {"name": "r²SCAN", "program": "The DFT code and BoltzTraP2 26.3.1", "known_error": "In our tests on 28 metals, its plasma frequencies missed the measured ones by 13% in the median and were mostly too high, most of all in the magnets Fe and FeSn, at 1.7 and 2.6 times the measured."}, "notes": ["BoltzTraP2 interpolated the bands from 462 irreducible k-points. The sums over the Fermi surface are at 300 K, without spin–orbit coupling. The plasma frequency is Drude's, unscreened. All electrons are taken to have one mean free path λ, which isn't calculated. Correlations that make electrons heavier are left out."], "values": {"plasma_frequency_eV": 3.44, "rms_fermi_velocity_1e5_m_per_s": 3.48, "resistivity_times_mean_free_path_1e-16_ohm_m2": 15.8, "lowest_plasma_frequency_eV": 2.58, "highest_plasma_frequency_eV": 4.03, "resistivity_times_mean_free_path_along_best_axis_1e-16_ohm_m2": 12.1, "resistivity_times_mean_free_path_along_worst_axis_1e-16_ohm_m2": 25.5}, "structure": {"cell": {"a": 8.372, "b": 5.286, "c": 6.796, "beta": 126.97}, "sites": [["Y", "4e", 0, 0.1181, 0.25], ["Ni", "8f", 0.125, 0.406, 0.7005], ["B", "8f", 0.1708, 0.3258, 0.0265]], "relaxed_in": "r²SCAN", "starting_structure": "a calculated one from the Materials Project"}, "ground_state": {"method": "r²SCAN", "program": "dft", "energy_above_hull_meV_per_atom": 0, "magnetic_order": "none"}, "notes_on_the_results": {"notes": ["The plasma frequency is 4.03 eV along b, 3.54 at 16° from a and 2.58 at 16° from the normal to the ab plane, with a root mean square of 3.44.", "The resistivity times λ is 12.1 × 10⁻¹⁶ Ω m² along b, 14.8 at 13° from a and 25.5 at 13° from the normal to the ab plane, with a harmonic mean of 15.8."]}, "run_times": {"this_property": ["r²SCAN single point with band energies, 3 runs (10 atoms, 384 k-points): from 5 s (bands at 163 k-points) to 10 s (bands at 320 k-points) on 16 vCPUs (AMD EPYC), summing to 23 s.", "BoltzTraP2, band interpolation and Boltzmann transport, 2 runs (10 atoms): 3 s (4 bands, 163 irreducible k-points) and 4 s (5 bands, 462 irreducible k-points) on 4 vCPUs (AMD EPYC).", "Together these used 6.6 vCPU-minutes."]}}